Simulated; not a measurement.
{"formula": "Sr5Bi3O12", "space_group": "P-1", "property": "Bader charges", "method": {"name": "r²SCAN, with Bader's analysis of the density", "program": "our DFT code", "known_error": "In our tests on over 100 crystals, our DFT code's and VASP's mean charges of an element differed by 0.01 e in the median, and by about 0.3 e at most, in perchlorates, where our DFT code's match a calculation with all the electrons."}, "notes": ["Sites are numbered by element in the order of the structure's list, and are given only where an element's atoms differ by 0.05 e or more.", "A Bader charge is not an oxidation state: in a salt it's usually smaller, and in an alloy it also counts how the atoms share the space.", "Our own script averages the atoms' charges, and gives any maximum of the density on a bond between two like atoms of a non-metal or metalloid to those atoms.", "Electrons between the atoms, as in an electride, count as an atom's unless the density has a maximum there.", "The values leave out spin–orbit coupling."], "caution": "The crystal's structure or ground state is in some doubt; see the notes after the results.", "values": {"mean_charges_e": {"Sr": 1.62, "Bi": 2.42, "O": -1.28}, "charges_of_unlike_sites_e": {"Bi1": 2.48, "Bi2": 2.56, "Bi3": 2.23, "O1": -1.27, "O2": -1.26, "O3": -1.31, "O4": -1.26, "O5": -1.31, "O6": -1.28}, "mean_basin_volumes_Å3": {"Sr": 16.8, "Bi": 13.6, "O": 15.4}}, "structure": {"cell": {"a": 5.95, "b": 6.119, "c": 8.489, "alpha": 89.67, "beta": 89.82, "gamma": 89.97}, "sites": [["Sr", "1a", 0, 0, 0], ["Sr", "2i", 0.0152, 0.5513, 0.7571], ["Sr", "2i", 0.4889, 0.0484, 0.7553], ["Bi", "1b", 0, 0, 0.5], ["Bi", "1e", 0.5, 0.5, 0], ["Bi", "1h", 0.5, 0.5, 0.5], ["O", "2i", 0.1048, 0.0425, 0.2724], ["O", "2i", 0.2087, 0.2822, 0.5628], ["O", "2i", 0.2125, 0.3252, 0.9543], ["O", "2i", 0.2863, 0.7896, 0.556], ["O", "2i", 0.33, 0.786, 0.9493], ["O", "2i", 0.3966, 0.5409, 0.2507]], "relaxed_in": "r²SCAN", "starting_structure": "a calculated one from the Materials Project"}, "ground_state": {"method": "r²SCAN", "program": "our DFT code", "energy_above_hull_meV_per_atom": 8, "magnetic_order": "none"}, "notes_on_the_results": {"notes": ["The remaining notes are on the crystal's structure and ground state.", "By the formula's charges, its Bi has a partly filled s shell, so in the real crystal those ions may split into two valences and open a gap. In our tests BaBiO₃, SrBiO₃ and BiO₂ were metals with one Bi site, but had gaps in lower forms with two."]}, "run_times": {"this_property": ["Our DFT code, r²SCAN single point with Bader charges (20 atoms, 280 k-points): 29 s on 16 vCPUs (AMD EPYC)."]}}